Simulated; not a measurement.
{"material": "amorphous Al₀.₅La₀.₅O₁.₂₉N₀.₁₄ on GaN", "family": "amorphous insulators on GaN and silicon carbide", "design": {"channel": "GaN", "host": "Al", "guest": "La", "share": 0.5, "nitrogen": 0.1}, "what": "one periodic stack of amorphous Al₀.₅La₀.₅O₁.₂₉N₀.₁₄ and GaN(0001), with two interfaces", "formula": "Al23Ga120La23H18N128O66", "method": "Quenched from the melt with the learned potential PET-MAD, and partly relaxed in r²SCAN with the channel's inner planes held. The barriers use this stack's line-up, HSE06 edges for the channel, and dielectric-dependent PBE0 edges for the vibrating glass. The channel is two mirrored halves, whose backs are capped with hydrogen and face each other across a gap.", "check_against_measurements": {"summary": "Barriers for holes were compared with 18 photoemission values from three groups, mostly of simple oxides on GaN. A change of insulator within one group's values was 0.63 eV off, against 1.03 eV for predicting no change, but among the metal oxides alone it was hardly better than predicting no change. Barriers for electrons failed the same check (1.6 eV off, no better than no change), and oxynitrides, the interface's own dipole and the other properties are unchecked.", "properties": {"barrier for holes": {"bar": "missed, with an error in a change of 0.63 eV, where 0.5 was allowed and predicting no change gives 1.03", "least_change_taken_as_resolved": "0.65 eV"}}, "failed": {"barrier for electrons": "an error in a change of 1.63 eV, against a bar of 0.50 and 1.60 for predicting no change"}}, "known_limit": "Against 12 measured cases on GaN and SiC, ten of this method's conduction edges were within about 0.8 eV, as often high as low. MgO's was about 3 eV too low, and that of an oxide of Al and Ti 1.5 eV too high. So a change in the barrier for electrons between insulators was no better than predicting none.", "caveats": ["By our own rule, a cell is partly crystallised if its cations' strongest Bragg peak is over half a perfect crystal's. Glassy ones have 0.15 to 0.4 of it, and some lie between.", "The hybrid's gaps of these glasses can miss those of real films by about 2 eV either way. Silica's is 9.9 eV against a measured 8.9 (Afanas'ev and Stesmans, 2000), and MgO's barriers on GaN are 2.3 eV for holes and 0.1 for electrons, against a measured 1.2 and 2.8 (Supardan and colleagues, 2019)."], "against_photoemission": "This very pair wasn't compared. In the check's Al₂O₃ on GaN, the insulator's conduction edge over the channel's valence edge is 0.13 eV above the median of 3 series of measurements (whose values span 0.8 eV), and the barrier for holes is within 0.1 eV of the median of 2 series of measurements (whose values span 0.8 eV). In the check's Al₀.₆₄Ti₀.₃₆O₁.₆₈ on GaN, the insulator's conduction edge over the channel's valence edge is 1.55 eV above one group's measured value, and the barrier for holes is 0.66 eV above one group's measured value. In the check's La₂O₃ on GaN, the barrier for holes is 0.97 eV below one group's measured value. Nitrogen moves the valence edge, and this design may miss by another amount.", "quench_ps": 13.8, "partly_crystallised": false, "strongest_bragg_peak_of_the_cations": 0.246, "barriers_ev": {"electrons": 1.81, "holes": 0.192}, "r2scan_gap_at_one_k_point_ev": 1.659, "largest_force_left_ev_angstrom": 0.26, "structure_from_learned_potential": {"lattice_angstrom": [[9.567, 5.524, 0.0], [-9.567, 5.524, 0.0], [0.0, 0.0, 47.336]], "sites_fractional": [["Ga", 0.9997, 0.5004, 0.5908], ["Ga", 0.1645, 0.8311, 0.5939], ["Ga", 0.0015, 0.0028, 0.5935], ["Ga", 0.1663, 0.333, 0.59], ["Ga", 0.3336, 0.6698, 0.588], ["Ga", 0.3307, 0.169, 0.595], ["Ga", 0.5019, 0.501, 0.5847], ["Ga", 0.6665, 0.8341, 0.592], ["Ga", 0.4995, 0.9987, 0.5941], ["Ga", 0.6659, 0.3345, 0.5971], ["Ga", 0.8343, 0.6681, 0.5951], ["Ga", 0.8362, 0.1683, 0.5916], ["N", 0.166, 0.6687, 0.5776], ["N", 0.3338, 0.0018, 0.581], ["N", 0.1665, 0.1661, 0.5783], ["N", 0.335, 0.5012, 0.5772], ["N", 0.502, 0.8369, 0.5782], ["N", 0.5016, 0.333, 0.5796], ["N", 0.6694, 0.6685, 0.579], ["N", 0.8329, 0.9992, 0.579], ["N", 0.6655, 0.1676, 0.5812], ["N", 0.83, 0.4995, 0.5806], ["N", 0.999, 0.8345, 0.5802], ["N", 0.9999, 0.3344, 0.5775], ["Ga", 0.1656, 0.6675, 0.537], ["Ga", 0.3332, 0.9999, 0.5389], ["Ga", 0.1666, 0.1656, 0.5376], ["Ga", 0.3322, 0.4996, 0.5359], ["Ga", 0.5012, 0.8352, 0.5372], ["Ga", 0.5004, 0.3305, 0.5376], ["Ga", 0.6696, 0.6689, 0.537], ["Ga", 0.8342, 0.0004, 0.5378], ["Ga", 0.6663, 0.167, 0.5389], ["Ga", 0.8319, 0.4996, 0.5388], ["Ga", 0.0001, 0.8337, 0.5386], ["Ga", 0.9996, 0.3334, 0.5369], ["N", 0.0, 0.5, 0.5243], ["N", 0.1667, 0.8333, 0.5243], ["N", 0.0, 0.0, 0.5243], ["N", 0.1667, 0.3333, 0.5243], ["N", 0.3333, 0.6667, 0.5243], ["N", 0.3333, 0.1667, 0.5243], ["N", 0.5, 0.5, 0.5243], ["N", 0.6667, 0.8333, 0.5243], ["N", 0.5, 0.0, 0.5243], ["N", 0.6667, 0.3333, 0.5243], ["N", 0.8333, 0.6667, 0.5243], ["N", 0.8333, 0.1667, 0.5243], ["Ga", 0.0, 0.5, 0.483], ["Ga", 0.1667, 0.8333, 0.483], ["Ga", 0.0, 0.0, 0.483], ["Ga", 0.1667, 0.3333, 0.483], ["Ga", 0.3333, 0.6667, 0.483], ["Ga", 0.3333, 0.1667, 0.483], ["Ga", 0.5, 0.5, 0.483], ["Ga", 0.6667, 0.8333, 0.483], ["Ga", 0.5, 0.0, 0.483], ["Ga", 0.6667, 0.3333, 0.483], ["Ga", 0.8333, 0.6667, 0.483], ["Ga", 0.8333, 0.1667, 0.483], ["N", 0.1667, 0.6667, 0.4695], ["N", 0.3333, 1.0, 0.4695], ["N", 0.1667, 0.1667, 0.4695], ["N", 0.3333, 0.5, 0.4695], ["N", 0.5, 0.8333, 0.4695], ["N", 0.5, 0.3333, 0.4695], ["N", 0.6667, 0.6667, 0.4695], ["N", 0.8333, 1.0, 0.4695], ["N", 0.6667, 0.1667, 0.4695], ["N", 0.8333, 0.5, 0.4695], ["N", 0.0, 0.8333, 0.4695], ["N", 1.0, 0.3333, 0.4695], ["Ga", 0.1667, 0.6667, 0.4281], ["Ga", 0.3333, 1.0, 0.4281], ["Ga", 0.1667, 0.1667, 0.4281], ["Ga", 0.3333, 0.5, 0.4281], ["Ga", 0.5, 0.8333, 0.4281], ["Ga", 0.5, 0.3333, 0.4281], ["Ga", 0.6667, 0.6667, 0.4281], ["Ga", 0.8333, 1.0, 0.4281], ["Ga", 0.6667, 0.1667, 0.4281], ["Ga", 0.8333, 0.5, 0.4281], ["Ga", 0.0, 0.8333, 0.4281], ["Ga", 1.0, 0.3333, 0.4281], ["N", 0.0, 0.5, 0.4146], ["N", 0.1667, 0.8333, 0.4146], ["N", 0.0, 0.0, 0.4146], ["N", 0.1667, 0.3333, 0.4146], ["N", 0.3333, 0.6667, 0.4146], ["N", 0.3333, 0.1667, 0.4146], ["N", 0.5, 0.5, 0.4146], ["N", 0.6667, 0.8333, 0.4146], ["N", 0.5, 0.0, 0.4146], ["N", 0.6667, 0.3333, 0.4146], ["N", 0.8333, 0.6667, 0.4146], ["N", 0.8333, 0.1667, 0.4146], ["Ga", 0.0, 0.5, 0.3733], ["Ga", 0.1667, 0.8333, 0.3733], ["Ga", 0.0, 0.0, 0.3733], ["Ga", 0.1667, 0.3333, 0.3733], ["Ga", 0.3333, 0.6667, 0.3733], ["Ga", 0.3333, 0.1667, 0.3733], ["Ga", 0.5, 0.5, 0.3733], ["Ga", 0.6667, 0.8333, 0.3733], ["Ga", 0.5, 0.0, 0.3733], ["Ga", 0.6667, 0.3333, 0.3733], ["Ga", 0.8333, 0.6667, 0.3733], ["Ga", 0.8333, 0.1667, 0.3733], ["N", 0.1667, 0.6667, 0.3597], ["N", 0.3333, 1.0, 0.3597], ["N", 0.1667, 0.1667, 0.3597], ["N", 0.3333, 0.5, 0.3597], ["N", 0.5, 0.8333, 0.3597], ["N", 0.5, 0.3333, 0.3597], ["N", 0.6667, 0.6667, 0.3597], ["N", 0.8333, 1.0, 0.3597], ["N", 0.6667, 0.1667, 0.3597], ["N", 0.8333, 0.5, 0.3597], ["N", 0.0, 0.8333, 0.3597], ["N", 1.0, 0.3333, 0.3597], ["H", 0.3333, 1.0, 0.3382], ["H", 0.1667, 0.1667, 0.3382], ["H", 0.3333, 0.5, 0.3382], ["H", 0.5, 0.8333, 0.3382], ["H", 0.6667, 0.6667, 0.3382], ["H", 0.6667, 0.1667, 0.3382], ["H", 0.8333, 0.5, 0.3382], ["H", 0.0, 0.8333, 0.3382], ["H", 1.0, 0.3333, 0.3382], ["Ga", 0.9972, 0.4961, 0.0], ["Ga", 0.1726, 0.8337, 0.0008], ["Ga", 0.0034, 0.998, 0.0004], ["Ga", 0.1756, 0.3349, 0.0005], ["Ga", 0.3375, 0.6676, 0.9992], ["Ga", 0.3358, 0.1651, 0.0025], ["Ga", 0.5015, 0.4974, 0.9978], ["Ga", 0.6705, 0.834, 0.0001], ["Ga", 0.5066, 0.001, 0.0028], ["Ga", 0.6684, 0.3317, 0.002], ["Ga", 0.8348, 0.6633, 0.0001], ["Ga", 0.8441, 0.1668, 0.9994], ["N", 0.1684, 0.6638, 0.0126], ["N", 0.338, 0.9988, 0.0149], ["N", 0.1688, 0.1647, 0.0144], ["N", 0.3399, 0.5025, 0.0126], ["N", 0.5031, 0.8325, 0.0141], ["N", 0.5012, 0.3338, 0.014], ["N", 0.6673, 0.6646, 0.0124], ["N", 0.8368, 0.9989, 0.0137], ["N", 0.6759, 0.1671, 0.0132], ["N", 0.8338, 0.4993, 0.0148], ["N", 0.0027, 0.8305, 0.0127], ["N", 0.007, 0.3344, 0.0134], ["Ga", 0.167, 0.6659, 0.0545], ["Ga", 0.3336, 0.9996, 0.0558], ["Ga", 0.1665, 0.1664, 0.0553], ["Ga", 0.3347, 0.5005, 0.0545], ["Ga", 0.5003, 0.8326, 0.0552], ["Ga", 0.5003, 0.3343, 0.0552], ["Ga", 0.6663, 0.666, 0.0543], ["Ga", 0.8336, 0.0, 0.0549], ["Ga", 0.6687, 0.1671, 0.0551], ["Ga", 0.8338, 0.5005, 0.0554], ["Ga", 0.0001, 0.8329, 0.0547], ["Ga", 0.0009, 0.3335, 0.0547], ["N", 0.0, 0.5, 0.0684], ["N", 0.1667, 0.8333, 0.0684], ["N", 0.0, 0.0, 0.0684], ["N", 0.1667, 0.3333, 0.0684], ["N", 0.3333, 0.6667, 0.0684], ["N", 0.3333, 0.1667, 0.0684], ["N", 0.5, 0.5, 0.0684], ["N", 0.6667, 0.8333, 0.0684], ["N", 0.5, 0.0, 0.0684], ["N", 0.6667, 0.3333, 0.0684], ["N", 0.8333, 0.6667, 0.0684], ["N", 0.8333, 0.1667, 0.0684], ["Ga", 0.0, 0.5, 0.1097], ["Ga", 0.1667, 0.8333, 0.1097], ["Ga", 0.0, 0.0, 0.1097], ["Ga", 0.1667, 0.3333, 0.1097], ["Ga", 0.3333, 0.6667, 0.1097], ["Ga", 0.3333, 0.1667, 0.1097], ["Ga", 0.5, 0.5, 0.1097], ["Ga", 0.6667, 0.8333, 0.1097], ["Ga", 0.5, 0.0, 0.1097], ["Ga", 0.6667, 0.3333, 0.1097], ["Ga", 0.8333, 0.6667, 0.1097], ["Ga", 0.8333, 0.1667, 0.1097], ["N", 0.1667, 0.6667, 0.1233], ["N", 0.3333, 1.0, 0.1233], ["N", 0.1667, 0.1667, 0.1233], ["N", 0.3333, 0.5, 0.1233], ["N", 0.5, 0.8333, 0.1233], ["N", 0.5, 0.3333, 0.1233], ["N", 0.6667, 0.6667, 0.1233], ["N", 0.8333, 1.0, 0.1233], ["N", 0.6667, 0.1667, 0.1233], ["N", 0.8333, 0.5, 0.1233], ["N", 0.0, 0.8333, 0.1233], ["N", 1.0, 0.3333, 0.1233], ["Ga", 0.1667, 0.6667, 0.1646], ["Ga", 0.3333, 1.0, 0.1646], ["Ga", 0.1667, 0.1667, 0.1646], ["Ga", 0.3333, 0.5, 0.1646], ["Ga", 0.5, 0.8333, 0.1646], ["Ga", 0.5, 0.3333, 0.1646], ["Ga", 0.6667, 0.6667, 0.1646], ["Ga", 0.8333, 1.0, 0.1646], ["Ga", 0.6667, 0.1667, 0.1646], ["Ga", 0.8333, 0.5, 0.1646], ["Ga", 0.0, 0.8333, 0.1646], ["Ga", 1.0, 0.3333, 0.1646], ["N", 0.0, 0.5, 0.1781], ["N", 0.1667, 0.8333, 0.1781], ["N", 0.0, 0.0, 0.1781], ["N", 0.1667, 0.3333, 0.1781], ["N", 0.3333, 0.6667, 0.1781], ["N", 0.3333, 0.1667, 0.1781], ["N", 0.5, 0.5, 0.1781], ["N", 0.6667, 0.8333, 0.1781], ["N", 0.5, 0.0, 0.1781], ["N", 0.6667, 0.3333, 0.1781], ["N", 0.8333, 0.6667, 0.1781], ["N", 0.8333, 0.1667, 0.1781], ["Ga", 0.0, 0.5, 0.2195], ["Ga", 0.1667, 0.8333, 0.2195], ["Ga", 0.0, 0.0, 0.2195], ["Ga", 0.1667, 0.3333, 0.2195], ["Ga", 0.3333, 0.6667, 0.2195], ["Ga", 0.3333, 0.1667, 0.2195], ["Ga", 0.5, 0.5, 0.2195], ["Ga", 0.6667, 0.8333, 0.2195], ["Ga", 0.5, 0.0, 0.2195], ["Ga", 0.6667, 0.3333, 0.2195], ["Ga", 0.8333, 0.6667, 0.2195], ["Ga", 0.8333, 0.1667, 0.2195], ["N", 0.1667, 0.6667, 0.233], ["N", 0.3333, 1.0, 0.233], ["N", 0.1667, 0.1667, 0.233], ["N", 0.3333, 0.5, 0.233], ["N", 0.5, 0.8333, 0.233], ["N", 0.5, 0.3333, 0.233], ["N", 0.6667, 0.6667, 0.233], ["N", 0.8333, 1.0, 0.233], ["N", 0.6667, 0.1667, 0.233], ["N", 0.8333, 0.5, 0.233], ["N", 0.0, 0.8333, 0.233], ["N", 1.0, 0.3333, 0.233], ["H", 0.3333, 1.0, 0.2545], ["H", 0.1667, 0.1667, 0.2545], ["H", 0.3333, 0.5, 0.2545], ["H", 0.5, 0.8333, 0.2545], ["H", 0.6667, 0.6667, 0.2545], ["H", 0.6667, 0.1667, 0.2545], ["H", 0.8333, 0.5, 0.2545], ["H", 0.0, 0.8333, 0.2545], ["H", 1.0, 0.3333, 0.2545], ["O", 0.0011, 0.8055, 0.8994], ["O", 0.3402, 0.5244, 0.796], ["O", 0.6308, 0.1348, 0.7786], ["La", 0.5113, 0.2864, 0.7841], ["Al", 0.4946, 0.9965, 0.8959], ["La", 0.1388, 0.3378, 0.7719], ["O", 0.5964, 0.5158, 0.7997], ["O", 0.5109, 0.5936, 0.8463], ["Al", 0.755, 0.2732, 0.7571], ["O", 0.1573, 0.8202, 0.6327], ["O", 0.3047, 0.509, 0.7246], ["O", 0.8724, 0.8109, 0.7493], ["Al", 0.4724, 0.1428, 0.7215], ["Al", 0.5144, 0.6167, 0.809], ["N", 0.0793, 0.1362, 0.8514], ["O", 0.3764, 0.0441, 0.9132], ["O", 0.6601, 0.3276, 0.636], ["La", 0.0278, 0.4146, 0.7115], ["La", 0.3444, 0.2681, 0.9267], ["O", 0.51, 0.4777, 0.9572], ["O", 0.3808, 0.0993, 0.8152], ["La", 0.8084, 0.3038, 0.9312], ["O", 0.6612, 0.3352, 0.9633], ["N", 0.6074, 0.7963, 0.7957], ["Al", 0.323, 0.3419, 0.6452], ["O", 0.8658, 0.1807, 0.6304], ["O", 0.0987, 0.1833, 0.9146], ["Al", 0.3524, 0.0009, 0.9497], ["Al", 0.02, 0.1917, 0.6445], ["Al", 0.5619, 0.9057, 0.7023], ["O", 0.8291, 0.6746, 0.6339], ["O", 0.6407, 0.8156, 0.6306], ["O", 0.0731, 0.1226, 0.7494], ["La", 0.0566, 0.6679, 0.9314], ["O", 0.1939, 0.3168, 0.9618], ["O", 0.8851, 0.1814, 0.9598], ["Al", 0.6726, 0.4883, 0.9484], ["La", 0.3139, 0.0068, 0.6594], ["Al", 0.1811, 0.5146, 0.6405], ["N", 0.838, 0.4315, 0.7797], ["O", 0.2015, 0.8526, 0.9615], ["O", 0.0015, 0.0095, 0.9615], ["Al", 0.902, 0.3871, 0.8129], ["La", 0.1599, 0.0156, 0.7812], ["Al", 0.517, 0.8508, 0.9482], ["O", 0.7698, 0.0572, 0.8427], ["O", 0.971, 0.2624, 0.8088], ["O", 0.7891, 0.6629, 0.6931], ["O", 0.8179, 0.6483, 0.9603], ["La", 0.376, 0.6974, 0.7621], ["N", 0.3365, 0.1947, 0.6341], ["O", 0.2382, 0.5078, 0.8713], ["O", 0.8575, 0.4071, 0.6828], ["La", 0.8258, 0.8611, 0.6646], ["La", 0.6132, 0.4335, 0.6784], ["O", 0.3108, 0.7971, 0.7997], ["O", 0.5006, 0.9932, 0.9622], ["Al", 0.1434, 0.7121, 0.8151], ["O", 0.6285, 0.6647, 0.8999], ["O", 0.4927, 0.0194, 0.7004], ["O", 0.1209, 0.5376, 0.7579], ["O", 0.494, 0.965, 0.6344], ["La", 0.6324, 0.8242, 0.8684], ["La", 0.1692, 0.1355, 0.7072], ["O", 0.5723, 0.8562, 0.736], ["Al", 0.9904, 0.5837, 0.7629], ["La", 0.2696, 0.3706, 0.8405], ["La", 0.3568, 0.5837, 0.9158], ["Al", 0.4867, 0.802, 0.6437], ["O", 0.8293, 0.6772, 0.8481], ["O", 0.3912, 0.2987, 0.8769], ["O", 0.6664, 0.1461, 0.8932], ["O", 0.032, 0.2101, 0.6813], ["O", 0.9805, 0.6338, 0.7276], ["La", 0.792, 0.9725, 0.7585], ["La", 0.2765, 0.0469, 0.859], ["O", 0.3439, 0.1422, 0.9638], ["La", 0.6396, 0.4901, 0.8699], ["O", 0.6646, 0.849, 0.9612], ["O", 0.998, 0.029, 0.6324], ["O", 0.946, 0.2819, 0.8805], ["Al", 0.9294, 0.7589, 0.7188], ["O", 0.9288, 0.9773, 0.8007], ["N", 0.1741, 0.3502, 0.63], ["O", 0.2669, 0.2479, 0.7944], ["O", 0.8754, 0.2287, 0.7425], ["O", 0.9837, 0.568, 0.8811], ["O", 0.1927, 0.546, 0.6764], ["O", 0.4605, 0.755, 0.6805], ["O", 0.031, 0.5135, 0.629], ["Al", 0.3573, 0.5666, 0.6898], ["O", 0.4152, 0.2079, 0.6934], ["O", 0.1232, 0.8127, 0.8428], ["O", 0.3446, 0.1073, 0.7478], ["O", 0.8372, 0.9823, 0.8937], ["O", 0.7033, 0.4511, 0.9143], ["Al", 0.7769, 0.198, 0.8629], ["O", 0.9595, 0.4862, 0.9623], ["La", 0.9823, 0.6462, 0.6627], ["Al", 0.9931, 0.1361, 0.8839], ["Al", 0.938, 0.1007, 0.826], ["La", 0.819, 0.7129, 0.798], ["O", 0.3676, 0.6915, 0.9604], ["Al", 0.9829, 0.7167, 0.867], ["La", 0.8341, 0.835, 0.9279], ["O", 0.6315, 0.2837, 0.7334], ["O", 0.0572, 0.5356, 0.8247], ["O", 0.4453, 0.9691, 0.8604], ["O", 0.3369, 0.6623, 0.6274], ["O", 0.7656, 0.3116, 0.8391], ["O", 0.1204, 0.5066, 0.9176], ["Al", 0.0709, 0.4717, 0.881], ["Al", 0.0366, 0.1751, 0.9494], ["N", 0.4297, 0.476, 0.6695], ["La", 0.5264, 0.9812, 0.8137], ["La", 0.7232, 0.1874, 0.6642], ["O", 0.043, 0.7308, 0.7865], ["N", 0.4876, 0.837, 0.9099], ["O", 0.7213, 0.9865, 0.6845], ["N", 0.0583, 0.9002, 0.6932]]}, "structure_after_r2scan": {"lattice_angstrom": [[9.567, 5.524, 0.0], [-9.567, 5.524, 0.0], [0.0, 0.0, 47.336]], "sites_fractional": [["Ga", 0.9965, 0.4992, 0.5914], ["Ga", 0.1621, 0.8303, 0.5945], ["Ga", 0.9985, 0.0015, 0.594], ["Ga", 0.1631, 0.3318, 0.591], ["Ga", 0.3302, 0.6677, 0.5889], ["Ga", 0.329, 0.1706, 0.5954], ["Ga", 0.5003, 0.5002, 0.5857], ["Ga", 0.6623, 0.8322, 0.5923], ["Ga", 0.4969, 0.9972, 0.5945], ["Ga", 0.6625, 0.3314, 0.5977], ["Ga", 0.8323, 0.6674, 0.5952], ["Ga", 0.8326, 0.1669, 0.5917], ["N", 0.1635, 0.6677, 0.5779], ["N", 0.3316, 0.0015, 0.5813], ["N", 0.1634, 0.1655, 0.5786], ["N", 0.3326, 0.4998, 0.5778], ["N", 0.498, 0.8347, 0.5783], ["N", 0.5005, 0.3326, 0.5795], ["N", 0.6674, 0.668, 0.5791], ["N", 0.8297, 0.9975, 0.5792], ["N", 0.6627, 0.1657, 0.581], ["N", 0.8272, 0.498, 0.5808], ["N", 0.9975, 0.8342, 0.5803], ["N", 0.9975, 0.3335, 0.5777], ["Ga", 0.1653, 0.6674, 0.5374], ["Ga", 0.3329, 1.0, 0.5393], ["Ga", 0.1662, 0.1656, 0.538], ["Ga", 0.332, 0.4995, 0.5364], ["Ga", 0.5006, 0.835, 0.5375], ["Ga", 0.5004, 0.3307, 0.5379], ["Ga", 0.6692, 0.6687, 0.5374], ["Ga", 0.8338, 0.0001, 0.5381], ["Ga", 0.6657, 0.1668, 0.539], ["Ga", 0.8314, 0.4993, 0.5391], ["Ga", 1.0, 0.8338, 0.5389], ["Ga", 0.9995, 0.3334, 0.5373], ["N", 0.0, 0.5, 0.5243], ["N", 0.1667, 0.8333, 0.5243], ["N", 0.0, 0.0, 0.5243], ["N", 0.1667, 0.3333, 0.5243], ["N", 0.3333, 0.6667, 0.5243], ["N", 0.3333, 0.1667, 0.5243], ["N", 0.5, 0.5, 0.5243], ["N", 0.6667, 0.8333, 0.5243], ["N", 0.5, 0.0, 0.5243], ["N", 0.6667, 0.3333, 0.5243], ["N", 0.8333, 0.6667, 0.5243], ["N", 0.8333, 0.1667, 0.5243], ["Ga", 0.0, 0.5, 0.483], ["Ga", 0.1667, 0.8333, 0.483], ["Ga", 0.0, 0.0, 0.483], ["Ga", 0.1667, 0.3333, 0.483], ["Ga", 0.3333, 0.6667, 0.483], ["Ga", 0.3333, 0.1667, 0.483], ["Ga", 0.5, 0.5, 0.483], ["Ga", 0.6667, 0.8333, 0.483], ["Ga", 0.5, 0.0, 0.483], ["Ga", 0.6667, 0.3333, 0.483], ["Ga", 0.8333, 0.6667, 0.483], ["Ga", 0.8333, 0.1667, 0.483], ["N", 0.1667, 0.6667, 0.4695], ["N", 0.3333, 1.0, 0.4695], ["N", 0.1667, 0.1667, 0.4695], ["N", 0.3333, 0.5, 0.4695], ["N", 0.5, 0.8333, 0.4695], ["N", 0.5, 0.3333, 0.4695], ["N", 0.6667, 0.6667, 0.4695], ["N", 0.8333, 1.0, 0.4695], ["N", 0.6667, 0.1667, 0.4695], ["N", 0.8333, 0.5, 0.4695], ["N", 0.0, 0.8333, 0.4695], ["N", 1.0, 0.3333, 0.4695], ["Ga", 0.1667, 0.6667, 0.4281], ["Ga", 0.3333, 1.0, 0.4281], ["Ga", 0.1667, 0.1667, 0.4281], ["Ga", 0.3333, 0.5, 0.4281], ["Ga", 0.5, 0.8333, 0.4281], ["Ga", 0.5, 0.3333, 0.4281], ["Ga", 0.6667, 0.6667, 0.4281], ["Ga", 0.8333, 1.0, 0.4281], ["Ga", 0.6667, 0.1667, 0.4281], ["Ga", 0.8333, 0.5, 0.4281], ["Ga", 0.0, 0.8333, 0.4281], ["Ga", 1.0, 0.3333, 0.4281], ["N", 0.0, 0.5, 0.4146], ["N", 0.1667, 0.8333, 0.4146], ["N", 0.0, 0.0, 0.4146], ["N", 0.1667, 0.3333, 0.4146], ["N", 0.3333, 0.6667, 0.4146], ["N", 0.3333, 0.1667, 0.4146], ["N", 0.5, 0.5, 0.4146], ["N", 0.6667, 0.8333, 0.4146], ["N", 0.5, 0.0, 0.4146], ["N", 0.6667, 0.3333, 0.4146], ["N", 0.8333, 0.6667, 0.4146], ["N", 0.8333, 0.1667, 0.4146], ["Ga", 0.0, 0.5, 0.3733], ["Ga", 0.1667, 0.8333, 0.3733], ["Ga", 0.0, 0.0, 0.3733], ["Ga", 0.1667, 0.3333, 0.3733], ["Ga", 0.3333, 0.6667, 0.3733], ["Ga", 0.3333, 0.1667, 0.3733], ["Ga", 0.5, 0.5, 0.3733], ["Ga", 0.6667, 0.8333, 0.3733], ["Ga", 0.5, 0.0, 0.3733], ["Ga", 0.6667, 0.3333, 0.3733], ["Ga", 0.8333, 0.6667, 0.3733], ["Ga", 0.8333, 0.1667, 0.3733], ["N", 0.1667, 0.6667, 0.3597], ["N", 0.3333, 1.0, 0.3597], ["N", 0.1667, 0.1667, 0.3597], ["N", 0.3333, 0.5, 0.3597], ["N", 0.5, 0.8333, 0.3597], ["N", 0.5, 0.3333, 0.3597], ["N", 0.6667, 0.6667, 0.3597], ["N", 0.8333, 1.0, 0.3597], ["N", 0.6667, 0.1667, 0.3597], ["N", 0.8333, 0.5, 0.3597], ["N", 0.0, 0.8333, 0.3597], ["N", 1.0, 0.3333, 0.3597], ["H", 0.3333, 1.0, 0.3382], ["H", 0.1667, 0.1667, 0.3382], ["H", 0.3333, 0.5, 0.3382], ["H", 0.5, 0.8333, 0.3382], ["H", 0.6667, 0.6667, 0.3382], ["H", 0.6667, 0.1667, 0.3382], ["H", 0.8333, 0.5, 0.3382], ["H", 0.0, 0.8333, 0.3382], ["H", 1.0, 0.3333, 0.3382], ["Ga", 0.9976, 0.4974, 0.9981], ["Ga", 0.1706, 0.8329, 0.001], ["Ga", 0.0047, 0.0025, 0.9998], ["Ga", 0.1749, 0.3362, 0.0011], ["Ga", 0.3346, 0.6653, 0.9978], ["Ga", 0.3365, 0.1661, 0.0023], ["Ga", 0.5003, 0.4982, 0.9989], ["Ga", 0.6673, 0.8344, 0.0001], ["Ga", 0.5041, 0.9988, 0.0017], ["Ga", 0.669, 0.3326, 0.0025], ["Ga", 0.8339, 0.6638, 0.9995], ["Ga", 0.842, 0.168, 0.999], ["N", 0.1674, 0.6637, 0.0125], ["N", 0.3373, 0.9988, 0.0147], ["N", 0.1698, 0.1658, 0.0146], ["N", 0.3391, 0.5035, 0.0133], ["N", 0.4999, 0.8309, 0.014], ["N", 0.5013, 0.3339, 0.0146], ["N", 0.6679, 0.6664, 0.0126], ["N", 0.8361, 1.0, 0.0134], ["N", 0.673, 0.1652, 0.0131], ["N", 0.8359, 0.5017, 0.0145], ["N", 0.0011, 0.8326, 0.0124], ["N", 0.0053, 0.3354, 0.0132], ["Ga", 0.1668, 0.6654, 0.054], ["Ga", 0.3338, 0.9997, 0.0555], ["Ga", 0.1667, 0.1665, 0.0552], ["Ga", 0.3346, 0.5012, 0.0545], ["Ga", 0.4995, 0.8322, 0.0548], ["Ga", 0.5, 0.3341, 0.0553], ["Ga", 0.6667, 0.6664, 0.0542], ["Ga", 0.8336, 0.0003, 0.0545], ["Ga", 0.668, 0.1663, 0.0548], ["Ga", 0.8347, 0.5011, 0.055], ["Ga", 0.9997, 0.8332, 0.0543], ["Ga", 0.0006, 0.3342, 0.0544], ["N", 0.0, 0.5, 0.0684], ["N", 0.1667, 0.8333, 0.0684], ["N", 0.0, 0.0, 0.0684], ["N", 0.1667, 0.3333, 0.0684], ["N", 0.3333, 0.6667, 0.0684], ["N", 0.3333, 0.1667, 0.0684], ["N", 0.5, 0.5, 0.0684], ["N", 0.6667, 0.8333, 0.0684], ["N", 0.5, 0.0, 0.0684], ["N", 0.6667, 0.3333, 0.0684], ["N", 0.8333, 0.6667, 0.0684], ["N", 0.8333, 0.1667, 0.0684], ["Ga", 0.0, 0.5, 0.1097], ["Ga", 0.1667, 0.8333, 0.1097], ["Ga", 0.0, 0.0, 0.1097], ["Ga", 0.1667, 0.3333, 0.1097], ["Ga", 0.3333, 0.6667, 0.1097], ["Ga", 0.3333, 0.1667, 0.1097], ["Ga", 0.5, 0.5, 0.1097], ["Ga", 0.6667, 0.8333, 0.1097], ["Ga", 0.5, 0.0, 0.1097], ["Ga", 0.6667, 0.3333, 0.1097], ["Ga", 0.8333, 0.6667, 0.1097], ["Ga", 0.8333, 0.1667, 0.1097], ["N", 0.1667, 0.6667, 0.1233], ["N", 0.3333, 1.0, 0.1233], ["N", 0.1667, 0.1667, 0.1233], ["N", 0.3333, 0.5, 0.1233], ["N", 0.5, 0.8333, 0.1233], ["N", 0.5, 0.3333, 0.1233], ["N", 0.6667, 0.6667, 0.1233], ["N", 0.8333, 1.0, 0.1233], ["N", 0.6667, 0.1667, 0.1233], ["N", 0.8333, 0.5, 0.1233], ["N", 0.0, 0.8333, 0.1233], ["N", 1.0, 0.3333, 0.1233], ["Ga", 0.1667, 0.6667, 0.1646], ["Ga", 0.3333, 1.0, 0.1646], ["Ga", 0.1667, 0.1667, 0.1646], ["Ga", 0.3333, 0.5, 0.1646], ["Ga", 0.5, 0.8333, 0.1646], ["Ga", 0.5, 0.3333, 0.1646], ["Ga", 0.6667, 0.6667, 0.1646], ["Ga", 0.8333, 1.0, 0.1646], ["Ga", 0.6667, 0.1667, 0.1646], ["Ga", 0.8333, 0.5, 0.1646], ["Ga", 0.0, 0.8333, 0.1646], ["Ga", 1.0, 0.3333, 0.1646], ["N", 0.0, 0.5, 0.1781], ["N", 0.1667, 0.8333, 0.1781], ["N", 0.0, 0.0, 0.1781], ["N", 0.1667, 0.3333, 0.1781], ["N", 0.3333, 0.6667, 0.1781], ["N", 0.3333, 0.1667, 0.1781], ["N", 0.5, 0.5, 0.1781], ["N", 0.6667, 0.8333, 0.1781], ["N", 0.5, 0.0, 0.1781], ["N", 0.6667, 0.3333, 0.1781], ["N", 0.8333, 0.6667, 0.1781], ["N", 0.8333, 0.1667, 0.1781], ["Ga", 0.0, 0.5, 0.2195], ["Ga", 0.1667, 0.8333, 0.2195], ["Ga", 0.0, 0.0, 0.2195], ["Ga", 0.1667, 0.3333, 0.2195], ["Ga", 0.3333, 0.6667, 0.2195], ["Ga", 0.3333, 0.1667, 0.2195], ["Ga", 0.5, 0.5, 0.2195], ["Ga", 0.6667, 0.8333, 0.2195], ["Ga", 0.5, 0.0, 0.2195], ["Ga", 0.6667, 0.3333, 0.2195], ["Ga", 0.8333, 0.6667, 0.2195], ["Ga", 0.8333, 0.1667, 0.2195], ["N", 0.1667, 0.6667, 0.233], ["N", 0.3333, 1.0, 0.233], ["N", 0.1667, 0.1667, 0.233], ["N", 0.3333, 0.5, 0.233], ["N", 0.5, 0.8333, 0.233], ["N", 0.5, 0.3333, 0.233], ["N", 0.6667, 0.6667, 0.233], ["N", 0.8333, 1.0, 0.233], ["N", 0.6667, 0.1667, 0.233], ["N", 0.8333, 0.5, 0.233], ["N", 0.0, 0.8333, 0.233], ["N", 1.0, 0.3333, 0.233], ["H", 0.3333, 1.0, 0.2545], ["H", 0.1667, 0.1667, 0.2545], ["H", 0.3333, 0.5, 0.2545], ["H", 0.5, 0.8333, 0.2545], ["H", 0.6667, 0.6667, 0.2545], ["H", 0.6667, 0.1667, 0.2545], ["H", 0.8333, 0.5, 0.2545], ["H", 0.0, 0.8333, 0.2545], ["H", 1.0, 0.3333, 0.2545], ["O", 0.0121, 0.8389, 0.8968], ["O", 0.3179, 0.5147, 0.7992], ["O", 0.6021, 0.1324, 0.78], ["La", 0.4809, 0.2753, 0.7881], ["Al", 0.4791, 0.9864, 0.8956], ["La", 0.1188, 0.3326, 0.7737], ["O", 0.5602, 0.4941, 0.8114], ["O", 0.4761, 0.5985, 0.8535], ["Al", 0.7233, 0.2693, 0.7576], ["O", 0.1544, 0.8211, 0.6332], ["O", 0.2889, 0.5114, 0.7267], ["O", 0.8466, 0.8054, 0.7495], ["Al", 0.444, 0.1312, 0.7232], ["Al", 0.4845, 0.6074, 0.8155], ["N", 0.0505, 0.1373, 0.8518], ["O", 0.3551, 0.0253, 0.9133], ["O", 0.6495, 0.3138, 0.6363], ["La", 0.0101, 0.4143, 0.7138], ["La", 0.3503, 0.2853, 0.9286], ["O", 0.5095, 0.4765, 0.9597], ["O", 0.3454, 0.0868, 0.8177], ["La", 0.8022, 0.3062, 0.9291], ["O", 0.6732, 0.3432, 0.9644], ["N", 0.5923, 0.7761, 0.7983], ["Al", 0.3157, 0.3418, 0.6469], ["O", 0.8565, 0.1776, 0.6304], ["O", 0.0981, 0.221, 0.9136], ["Al", 0.344, 0.9975, 0.9498], ["Al", 0.0096, 0.1884, 0.645], ["Al", 0.5439, 0.902, 0.7036], ["O", 0.8268, 0.6761, 0.6337], ["O", 0.6283, 0.8077, 0.6306], ["O", 0.0425, 0.1172, 0.7501], ["La", 0.0431, 0.6818, 0.9297], ["O", 0.1925, 0.3218, 0.9629], ["O", 0.8805, 0.1881, 0.9597], ["Al", 0.6667, 0.4863, 0.9488], ["La", 0.3118, 0.0104, 0.6591], ["Al", 0.1719, 0.5123, 0.6417], ["N", 0.809, 0.429, 0.78], ["O", 0.1914, 0.8521, 0.962], ["O", 0.0067, 0.0247, 0.9609], ["Al", 0.8641, 0.3779, 0.8131], ["La", 0.1313, 0.0038, 0.784], ["Al", 0.5032, 0.8354, 0.9466], ["O", 0.7427, 0.0562, 0.8425], ["O", 0.9357, 0.2588, 0.8079], ["O", 0.7627, 0.6513, 0.6941], ["O", 0.8155, 0.6488, 0.9592], ["La", 0.3609, 0.6883, 0.7649], ["N", 0.3339, 0.1994, 0.6343], ["O", 0.1904, 0.4879, 0.8636], ["O", 0.8432, 0.4077, 0.684], ["La", 0.8107, 0.8529, 0.665], ["La", 0.5971, 0.4226, 0.6828], ["O", 0.2817, 0.7764, 0.8026], ["O", 0.4885, 0.981, 0.9616], ["Al", 0.1125, 0.7015, 0.8165], ["O", 0.6612, 0.6743, 0.9004], ["O", 0.4785, 0.0194, 0.7008], ["O", 0.0968, 0.533, 0.7604], ["O", 0.4883, 0.9621, 0.6346], ["La", 0.6605, 0.8253, 0.8666], ["La", 0.1391, 0.118, 0.7086], ["O", 0.5499, 0.8572, 0.738], ["Al", 0.9653, 0.5791, 0.7639], ["La", 0.2566, 0.349, 0.8419], ["La", 0.3268, 0.5868, 0.9042], ["Al", 0.4775, 0.7988, 0.6447], ["O", 0.8037, 0.7111, 0.8483], ["O", 0.379, 0.2971, 0.8788], ["O", 0.6425, 0.1434, 0.8934], ["O", 0.0104, 0.2043, 0.6816], ["O", 0.9575, 0.6272, 0.7285], ["La", 0.7755, 0.9787, 0.7594], ["La", 0.2448, 0.0299, 0.8649], ["O", 0.3472, 0.1449, 0.9637], ["La", 0.6348, 0.4846, 0.8702], ["O", 0.6561, 0.8482, 0.9614], ["O", 0.9899, 0.027, 0.6327], ["O", 0.9161, 0.2924, 0.8789], ["Al", 0.903, 0.7493, 0.7196], ["O", 0.9033, 0.9782, 0.8013], ["N", 0.1663, 0.3479, 0.631], ["O", 0.2456, 0.2408, 0.794], ["O", 0.8407, 0.2247, 0.7416], ["O", 0.9161, 0.5646, 0.8796], ["O", 0.1788, 0.5427, 0.6777], ["O", 0.4444, 0.7523, 0.6814], ["O", 0.0234, 0.5124, 0.6296], ["Al", 0.3425, 0.5642, 0.6917], ["O", 0.3811, 0.1919, 0.6952], ["O", 0.0966, 0.8072, 0.8429], ["O", 0.3155, 0.0867, 0.7496], ["O", 0.8334, 0.0076, 0.8977], ["O", 0.6533, 0.418, 0.9152], ["Al", 0.7456, 0.1946, 0.8628], ["O", 0.9707, 0.4945, 0.9601], ["La", 0.9744, 0.6465, 0.664], ["Al", 0.9802, 0.1598, 0.8847], ["Al", 0.9117, 0.1027, 0.8262], ["La", 0.7776, 0.7033, 0.7974], ["O", 0.3573, 0.6797, 0.9591], ["Al", 0.9526, 0.7308, 0.8665], ["La", 0.8284, 0.8496, 0.9295], ["O", 0.6005, 0.2813, 0.7337], ["O", 0.0113, 0.5258, 0.8307], ["O", 0.4148, 0.9617, 0.8613], ["O", 0.3282, 0.6589, 0.6282], ["O", 0.7258, 0.3042, 0.8388], ["O", 0.106, 0.545, 0.9071], ["Al", 0.0296, 0.4868, 0.8704], ["Al", 0.0356, 0.1891, 0.9487], ["N", 0.4165, 0.4721, 0.6723], ["La", 0.4915, 0.972, 0.8159], ["La", 0.7199, 0.1851, 0.6656], ["O", 0.0161, 0.7219, 0.788], ["N", 0.4812, 0.8303, 0.908], ["O", 0.7031, 0.9762, 0.6857], ["N", 0.0276, 0.8849, 0.6933]]}, "definitions": "The barrier for holes is the channel's valence edge less the insulator's, and that for electrons is the insulator's conduction edge less the channel's. By our own rule, the glass's valence edge passes over one filled level for every 20 anions, which in oxides usually puts it 0.2 to 0.7 eV under the highest, and with nitrogen can put it further. Its conduction edge passes over up to as many empty levels that are spread over fewer than ten atoms.", "run_times": ["r²SCAN and HSE06 on the channel's crystal (4 atoms): 11 s on 16 vCPUs (Intel Xeon).", "melt, quench and vibrations of the glass with PET-MAD, 6 runs (107 atoms): 2,384 to 3,358 s each on 4 vCPUs (AMD EPYC).", "r²SCAN relaxation of the glass in the DFT code, 6 runs (107 atoms): 308 to 1,019 s each on 16 vCPUs (AMD EPYC, Intel Xeon).", "levels of the glass in the DFT code, once with HSE06 and twice with dielectric-dependent PBE0, 6 runs (107 atoms): 234 to 487 s each on 16 vCPUs (AMD EPYC, Intel Xeon).", "melt and quench of the insulator on the channel with PET-MAD, 10 runs (288 atoms): 807 to 1,651 s each on 16 vCPUs (AMD EPYC, Intel Xeon).", "r²SCAN relaxation of the stack in the DFT code, 10 runs (378 atoms): 453 to 1,351 s each on 16 vCPUs (AMD EPYC, Intel Xeon)."]}